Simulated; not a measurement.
{"formula": "ZnCr2O4", "space_group": "Fd-3m", "property": "magnetocrystalline anisotropy and orbital moments", "method": {"name": "r²SCAN with spin–orbit coupling, in the projected form, by second variation, without the spins' canting", "program": "dft", "known_error": "On insulators with first-row d³ or high-spin d⁵ ions in our tests, it missed the measured anisotropy by up to 0.35 meV per magnetic atom. On eight of those in the DFT code, second variation missed by up to 0.13 meV, which was half of that crystal's measured value, and gave the wrong sign for one with a tiny anisotropy. r²SCAN has no unique form for spins that can tilt. On 60 random magnets with small cells, in the DFT code but with older PAW data and coarser k-meshes, the spin–orbit part in its multicollinear form, which we trust less, differed from the projected form's by a median of 21%, and had the other sign for 6."}, "notes": ["These values belong to the calculated collinear order, which may well not be the real one, and another order would have others.", "Spin–orbit coupling is added to the collinear state by second variation. In r²SCAN the spin moments within atomic spheres are Cr ±2.40 μB. This calculation leaves out the U, so its moments and gap differ from the ground state's. Without spin–orbit coupling, and on a rough k-mesh, the gap is about 2.7 eV.", "The anisotropy is for 0 K, and includes the dipolar energy. We haven't tested the orbital moments against measurements.", "The remaining notes are on the crystal's structure and ground state.", "In our tests on oxides, the gap in r²SCAN with a U missed measured ones by 0.5 eV on average, and was about as often too wide as too narrow.", "r²SCAN+U can choose the wrong magnetic order, or give one to a crystal that really has none."], "caution": "The crystal's structure or ground state is in some doubt; see the notes after the results.", "values": {"anisotropy_constant_MJ_per_m3": 0.086, "anisotropy_energy_meV_per_magnetic_atom": 0.019, "easy_axis": "a", "direction_is_clear_of_the_known_error": false, "orbital_moments_μB": {"spins along a": {"Cr": -0.022}, "spins along b": {"Cr": -0.023}}}, "structure": {"origin_choice": 2, "cell": {"a": 8.33}, "sites": [["Zn", "8a", 0.125, 0.125, 0.125], ["Cr", "16d", 0.5, 0.5, 0.5], ["O", "32e", 0.2611, 0.2611, 0.2611]], "relaxed_in": "r²SCAN+U (U = 1 eV on Cr)", "starting_structure": "a measured one from the Crystallography Open Database"}, "ground_state": {"method": "r²SCAN+U", "program": "dft", "energy_above_hull_meV_per_atom": 0, "magnetic_order": "antiferromagnetic"}, "notes_on_the_results": {"notes": ["In the calculated order, spins are opposed in 2/3 of the Cr–Cr pairs at 2.94 Å. The real crystal's pattern can be another.", "The easy axis comes out as a. Spins at right angles to it, along b, cost 0.0193 meV per magnetic atom more, so K = 0.086 MJ/m³. K is less than semilocal functionals usually miss by in an insulator, so which direction is easier isn't settled. The order has less symmetry than the crystal, and this is for the domain whose spins are reversed by the shortest step along [101] and kept by that along [011].", "In meV per magnetic atom, the energy along b less that along a is made of −0.0073 from spin–orbit coupling in second variation and +0.0266 from the dipolar fields between the atoms (without a sample's shape). Half the change in each element's spin–orbit energy is Zn +0.0002, Cr −0.0068, O −0.0007. That splits what two elements cause together equally between them, and would add up to the first part if second order were exact.", "Orbital moments are means over a site's atoms, projected on orthogonalised (Löwdin) atomic orbitals, in second variation, and positive where parallel to the atom's spin.", "The dipolar part is summed over the spin density of the run without spin–orbit coupling. It leaves out each atom's field on itself, taking an atom to be all the points that lie nearest to it. With touching spheres as the atoms, it would be +0.0267 meV per magnetic atom, in place of +0.0266.", "In its projected form, r²SCAN sees the spin density only along the direction that is being tested, so a tilt of the spins away from that direction has no exchange field. Symmetry lets the spins cant when they lie along some of these directions. The projected form leaves out the energy of that canting, which can exceed the whole anisotropy, and reverse its sign. Second variation in the multicollinear form, which includes canting but can also give an ion a false anisotropy, above all one of spin ½, would make the whole energy along b less that along a +0.0200 meV per magnetic atom, in place of +0.0193.", "The finest k-mesh has 256 points, with a smearing of 0.05 eV. The directions are compared by their free energies at that smearing. The PAW data and the cutoff, of 594 eV, are the defaults of the DFT code.", "The remaining notes are on the crystal's structure and ground state.", "In its magnetic order, a distortion strains the crystal by up to 0.2%, which is averaged out in the structure that is given."]}, "run_times": {"this_property": ["r²SCAN single point (28 atoms, 32 k-points, spin-polarised): 47 s on 4 vCPUs (Intel Xeon).", "NumPy and SciPy, dipolar sum over the spin density: 40 s on 4 vCPUs (Intel Xeon).", "r²SCAN single point with force-theorem magnetic anisotropy, continued from the converged state, 3 runs (28 atoms, 32 k-points, spin-polarised): from 3.5 min to 13 min (256-point k-mesh for the non-self-consistent bands) on 4 vCPUs (Intel Xeon), summing to 26 min.", "Together these used 1.9 vCPU-hours."]}}